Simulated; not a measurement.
{"material": "amorphous Si₀.₆Mg₀.₄O₁.₆ on 4H-SiC", "family": "amorphous insulators on GaN and silicon carbide", "design": {"channel": "4H-SiC", "host": "Si", "guest": "Mg", "share": 0.4, "nitrogen": 0}, "what": "one periodic stack of amorphous Si₀.₆Mg₀.₄O₁.₆ and 4H-SiC(0001), with two interfaces", "formula": "Mg17C120H24O81Si146", "method": "Quenched from the melt with the learned potential PET-MAD, and partly relaxed in r²SCAN with the channel's inner planes held. The barriers use this stack's line-up, HSE06 edges for the channel, and dielectric-dependent PBE0 edges for the vibrating glass. The channel is two mirrored halves, whose backs are capped with hydrogen and face each other across a gap.", "check_against_measurements": {"summary": "Barriers for holes were compared with 18 photoemission values from three groups, mostly of simple oxides on GaN. A change of insulator within one group's values was 0.63 eV off, against 1.03 eV for predicting no change, but among the metal oxides alone it was hardly better than predicting no change. Barriers for electrons failed the same check (1.6 eV off, no better than no change), and oxynitrides, the interface's own dipole and the other properties are unchecked.", "properties": {"barrier for holes": {"bar": "missed, with an error in a change of 0.63 eV, where 0.5 was allowed and predicting no change gives 1.03", "least_change_taken_as_resolved": "0.65 eV"}}, "failed": {"barrier for electrons": "an error in a change of 1.63 eV, against a bar of 0.50 and 1.60 for predicting no change"}}, "known_limit": "Against 12 measured cases on GaN and SiC, ten of this method's conduction edges were within about 0.8 eV, as often high as low. MgO's was about 3 eV too low, and that of an oxide of Al and Ti 1.5 eV too high. So a change in the barrier for electrons between insulators was no better than predicting none.", "caveats": ["By our own rule, a cell is partly crystallised if its cations' strongest Bragg peak is over half a perfect crystal's. Glassy ones have 0.15 to 0.4 of it, and some lie between.", "The hybrid's gaps of these glasses can miss those of real films by about 2 eV either way. Silica's is 9.9 eV against a measured 8.9 (Afanas'ev and Stesmans, 2000), and MgO's barriers on GaN are 2.3 eV for holes and 0.1 for electrons, against a measured 1.2 and 2.8 (Supardan and colleagues, 2019)."], "against_photoemission": "This very pair wasn't compared. In the check's SiO₂ on 4H-SiC, the insulator's conduction edge over the channel's valence edge is 0.13 eV above one group's measured value, and the barrier for holes is 0.88 eV above one group's measured value. This design may miss by another amount.", "quench_ps": 13.8, "partly_crystallised": false, "strongest_bragg_peak_of_the_cations": 0.248, "barriers_ev": {"electrons": 2.252, "holes": 2.614}, "r2scan_gap_at_one_k_point_ev": 2.929, "largest_force_left_ev_angstrom": 0.123, "structure_from_learned_potential": {"lattice_angstrom": [[9.228, 5.328, 0.0], [-9.228, 5.328, 0.0], [0.0, 0.0, 46.048]], "sites_fractional": [["Si", 0.0016, 0.5028, 0.5932], ["Si", 0.1692, 0.8402, 0.5941], ["Si", 0.9988, 0.0042, 0.598], ["Si", 0.1631, 0.3361, 0.5974], ["Si", 0.3381, 0.6716, 0.5949], ["Si", 0.3432, 0.1692, 0.5946], ["Si", 0.4961, 0.4992, 0.596], ["Si", 0.6621, 0.8333, 0.5951], ["Si", 0.4971, 0.9962, 0.5938], ["Si", 0.6711, 0.3434, 0.5938], ["Si", 0.8353, 0.6702, 0.5942], ["Si", 0.8265, 0.1679, 0.5963], ["C", 0.1694, 0.6708, 0.5819], ["C", 0.3349, 0.0014, 0.5801], ["C", 0.1694, 0.1681, 0.5842], ["C", 0.3321, 0.501, 0.5822], ["C", 0.5019, 0.8348, 0.5796], ["C", 0.5029, 0.339, 0.581], ["C", 0.6659, 0.6673, 0.5828], ["C", 0.832, 0.0018, 0.5831], ["C", 0.6628, 0.17, 0.582], ["C", 0.8368, 0.5064, 0.5798], ["C", 0.9994, 0.8382, 0.5823], ["C", 0.996, 0.3325, 0.5817], ["Si", 0.1674, 0.6674, 0.5405], ["Si", 0.3337, 0.0002, 0.5398], ["Si", 0.1668, 0.1666, 0.5416], ["Si", 0.333, 0.4998, 0.541], ["Si", 0.5005, 0.8335, 0.5397], ["Si", 0.5002, 0.3344, 0.5402], ["Si", 0.6661, 0.6666, 0.5407], ["Si", 0.8333, 0.0005, 0.5412], ["Si", 0.6661, 0.1673, 0.5406], ["Si", 0.8339, 0.5011, 0.5395], ["Si", 0.9997, 0.8346, 0.5407], ["Si", 0.9991, 0.3327, 0.5407], ["C", 0.1667, 0.5, 0.5269], ["C", 0.3333, 0.8333, 0.5269], ["C", 0.1667, 1.0, 0.5269], ["C", 0.3333, 0.3333, 0.5269], ["C", 0.5, 0.6667, 0.5269], ["C", 0.5, 0.1667, 0.5269], ["C", 0.6667, 0.5, 0.5269], ["C", 0.8333, 0.8333, 0.5269], ["C", 0.6667, 1.0, 0.5269], ["C", 0.8333, 0.3333, 0.5269], ["C", 0.0, 0.6667, 0.5269], ["C", 0.0, 0.1667, 0.5269], ["Si", 0.1667, 0.5, 0.4858], ["Si", 0.3333, 0.8333, 0.4858], ["Si", 0.1667, 1.0, 0.4858], ["Si", 0.3333, 0.3333, 0.4858], ["Si", 0.5, 0.6667, 0.4858], ["Si", 0.5, 0.1667, 0.4858], ["Si", 0.6667, 0.5, 0.4858], ["Si", 0.8333, 0.8333, 0.4858], ["Si", 0.6667, 1.0, 0.4858], ["Si", 0.8333, 0.3333, 0.4858], ["Si", 0.0, 0.6667, 0.4858], ["Si", 0.0, 0.1667, 0.4858], ["C", 0.1667, 0.6667, 0.4721], ["C", 0.3333, 0.0, 0.4721], ["C", 0.1667, 0.1667, 0.4721], ["C", 0.3333, 0.5, 0.4721], ["C", 0.5, 0.8333, 0.4721], ["C", 0.5, 0.3333, 0.4721], ["C", 0.6667, 0.6667, 0.4721], ["C", 0.8333, 0.0, 0.4721], ["C", 0.6667, 0.1667, 0.4721], ["C", 0.8333, 0.5, 0.4721], ["C", 0.0, 0.8333, 0.4721], ["C", 0.0, 0.3333, 0.4721], ["Si", 0.1667, 0.6667, 0.4311], ["Si", 0.3333, 0.0, 0.4311], ["Si", 0.1667, 0.1667, 0.4311], ["Si", 0.3333, 0.5, 0.4311], ["Si", 0.5, 0.8333, 0.4311], ["Si", 0.5, 0.3333, 0.4311], ["Si", 0.6667, 0.6667, 0.4311], ["Si", 0.8333, 0.0, 0.4311], ["Si", 0.6667, 0.1667, 0.4311], ["Si", 0.8333, 0.5, 0.4311], ["Si", 0.0, 0.8333, 0.4311], ["Si", 0.0, 0.3333, 0.4311], ["C", 1.0, 0.5, 0.4175], ["C", 0.1667, 0.8333, 0.4175], ["C", 0.0, 0.0, 0.4175], ["C", 0.1667, 0.3333, 0.4175], ["C", 0.3333, 0.6667, 0.4175], ["C", 0.3333, 0.1667, 0.4175], ["C", 0.5, 0.5, 0.4175], ["C", 0.6667, 0.8333, 0.4175], ["C", 0.5, 1.0, 0.4175], ["C", 0.6667, 0.3333, 0.4175], ["C", 0.8333, 0.6667, 0.4175], ["C", 0.8333, 0.1667, 0.4175], ["Si", 1.0, 0.5, 0.3764], ["Si", 0.1667, 0.8333, 0.3764], ["Si", 0.0, 0.0, 0.3764], ["Si", 0.1667, 0.3333, 0.3764], ["Si", 0.3333, 0.6667, 0.3764], ["Si", 0.3333, 0.1667, 0.3764], ["Si", 0.5, 0.5, 0.3764], ["Si", 0.6667, 0.8333, 0.3764], ["Si", 0.5, 1.0, 0.3764], ["Si", 0.6667, 0.3333, 0.3764], ["Si", 0.8333, 0.6667, 0.3764], ["Si", 0.8333, 0.1667, 0.3764], ["C", 0.1667, 0.6667, 0.3627], ["C", 0.3333, 0.0, 0.3627], ["C", 0.1667, 0.1667, 0.3627], ["C", 0.3333, 0.5, 0.3627], ["C", 0.5, 0.8333, 0.3627], ["C", 0.5, 0.3333, 0.3627], ["C", 0.6667, 0.6667, 0.3627], ["C", 0.8333, 0.0, 0.3627], ["C", 0.6667, 0.1667, 0.3627], ["C", 0.8333, 0.5, 0.3627], ["C", 0.0, 0.8333, 0.3627], ["C", 0.0, 0.3333, 0.3627], ["H", 0.1667, 0.6667, 0.3395], ["H", 0.3333, 0.0, 0.3395], ["H", 0.1667, 0.1667, 0.3395], ["H", 0.3333, 0.5, 0.3395], ["H", 0.5, 0.8333, 0.3395], ["H", 0.5, 0.3333, 0.3395], ["H", 0.6667, 0.6667, 0.3395], ["H", 0.8333, 0.0, 0.3395], ["H", 0.6667, 0.1667, 0.3395], ["H", 0.8333, 0.5, 0.3395], ["H", 0.0, 0.8333, 0.3395], ["H", 0.0, 0.3333, 0.3395], ["Si", 0.0012, 0.5025, 0.0015], ["Si", 0.1714, 0.8368, 0.9996], ["Si", 0.9981, 0.0055, 0.9997], ["Si", 0.1719, 0.3367, 0.9984], ["Si", 0.3343, 0.6704, 0.0008], ["Si", 0.3373, 0.169, 0.9975], ["Si", 0.4997, 0.5045, 0.998], ["Si", 0.6704, 0.8359, 0.0007], ["Si", 0.4992, 0.0004, 0.0005], ["Si", 0.6685, 0.338, 0.9998], ["Si", 0.8329, 0.6656, 0.0002], ["Si", 0.8337, 0.1696, 0.0014], ["C", 0.1676, 0.6693, 0.0142], ["C", 0.3347, 0.0029, 0.0139], ["C", 0.1682, 0.1676, 0.0124], ["C", 0.3346, 0.5037, 0.0133], ["C", 0.5031, 0.8351, 0.0138], ["C", 0.5013, 0.3371, 0.0123], ["C", 0.6684, 0.6687, 0.0131], ["C", 0.8335, 0.0024, 0.0148], ["C", 0.6659, 0.1696, 0.013], ["C", 0.834, 0.5016, 0.0148], ["C", 0.001, 0.8364, 0.0113], ["C", 0.0028, 0.3354, 0.0131], ["Si", 0.167, 0.6672, 0.055], ["Si", 0.3334, 0.0008, 0.0546], ["Si", 0.1671, 0.1668, 0.054], ["Si", 0.3335, 0.5004, 0.0544], ["Si", 0.5006, 0.8334, 0.0549], ["Si", 0.5, 0.3339, 0.0539], ["Si", 0.6666, 0.6666, 0.0545], ["Si", 0.8335, 0.0003, 0.0553], ["Si", 0.6661, 0.1673, 0.0546], ["Si", 0.8329, 0.5001, 0.0552], ["Si", 0.0004, 0.8342, 0.0541], ["Si", 0.001, 0.3337, 0.0546], ["C", 0.1667, 0.5, 0.0682], ["C", 0.3333, 0.8333, 0.0682], ["C", 0.1667, 1.0, 0.0682], ["C", 0.3333, 0.3333, 0.0682], ["C", 0.5, 0.6667, 0.0682], ["C", 0.5, 0.1667, 0.0682], ["C", 0.6667, 0.5, 0.0682], ["C", 0.8333, 0.8333, 0.0682], ["C", 0.6667, 1.0, 0.0682], ["C", 0.8333, 0.3333, 0.0682], ["C", 0.0, 0.6667, 0.0682], ["C", 0.0, 0.1667, 0.0682], ["Si", 0.1667, 0.5, 0.1094], ["Si", 0.3333, 0.8333, 0.1094], ["Si", 0.1667, 1.0, 0.1094], ["Si", 0.3333, 0.3333, 0.1094], ["Si", 0.5, 0.6667, 0.1094], ["Si", 0.5, 0.1667, 0.1094], ["Si", 0.6667, 0.5, 0.1094], ["Si", 0.8333, 0.8333, 0.1094], ["Si", 0.6667, 1.0, 0.1094], ["Si", 0.8333, 0.3333, 0.1094], ["Si", 0.0, 0.6667, 0.1094], ["Si", 0.0, 0.1667, 0.1094], ["C", 0.1667, 0.6667, 0.1231], ["C", 0.3333, 0.0, 0.1231], ["C", 0.1667, 0.1667, 0.1231], ["C", 0.3333, 0.5, 0.1231], ["C", 0.5, 0.8333, 0.1231], ["C", 0.5, 0.3333, 0.1231], ["C", 0.6667, 0.6667, 0.1231], ["C", 0.8333, 0.0, 0.1231], ["C", 0.6667, 0.1667, 0.1231], ["C", 0.8333, 0.5, 0.1231], ["C", 0.0, 0.8333, 0.1231], ["C", 0.0, 0.3333, 0.1231], ["Si", 0.1667, 0.6667, 0.164], ["Si", 0.3333, 0.0, 0.164], ["Si", 0.1667, 0.1667, 0.164], ["Si", 0.3333, 0.5, 0.164], ["Si", 0.5, 0.8333, 0.164], ["Si", 0.5, 0.3333, 0.164], ["Si", 0.6667, 0.6667, 0.164], ["Si", 0.8333, 0.0, 0.164], ["Si", 0.6667, 0.1667, 0.164], ["Si", 0.8333, 0.5, 0.164], ["Si", 0.0, 0.8333, 0.164], ["Si", 0.0, 0.3333, 0.164], ["C", 1.0, 0.5, 0.1776], ["C", 0.1667, 0.8333, 0.1776], ["C", 0.0, 0.0, 0.1776], ["C", 0.1667, 0.3333, 0.1776], ["C", 0.3333, 0.6667, 0.1776], ["C", 0.3333, 0.1667, 0.1776], ["C", 0.5, 0.5, 0.1776], ["C", 0.6667, 0.8333, 0.1776], ["C", 0.5, 1.0, 0.1776], ["C", 0.6667, 0.3333, 0.1776], ["C", 0.8333, 0.6667, 0.1776], ["C", 0.8333, 0.1667, 0.1776], ["Si", 1.0, 0.5, 0.2187], ["Si", 0.1667, 0.8333, 0.2187], ["Si", 0.0, 0.0, 0.2187], ["Si", 0.1667, 0.3333, 0.2187], ["Si", 0.3333, 0.6667, 0.2187], ["Si", 0.3333, 0.1667, 0.2187], ["Si", 0.5, 0.5, 0.2187], ["Si", 0.6667, 0.8333, 0.2187], ["Si", 0.5, 1.0, 0.2187], ["Si", 0.6667, 0.3333, 0.2187], ["Si", 0.8333, 0.6667, 0.2187], ["Si", 0.8333, 0.1667, 0.2187], ["C", 0.1667, 0.6667, 0.2324], ["C", 0.3333, 0.0, 0.2324], ["C", 0.1667, 0.1667, 0.2324], ["C", 0.3333, 0.5, 0.2324], ["C", 0.5, 0.8333, 0.2324], ["C", 0.5, 0.3333, 0.2324], ["C", 0.6667, 0.6667, 0.2324], ["C", 0.8333, 0.0, 0.2324], ["C", 0.6667, 0.1667, 0.2324], ["C", 0.8333, 0.5, 0.2324], ["C", 0.0, 0.8333, 0.2324], ["C", 0.0, 0.3333, 0.2324], ["H", 0.1667, 0.6667, 0.2556], ["H", 0.3333, 0.0, 0.2556], ["H", 0.1667, 0.1667, 0.2556], ["H", 0.3333, 0.5, 0.2556], ["H", 0.5, 0.8333, 0.2556], ["H", 0.5, 0.3333, 0.2556], ["H", 0.6667, 0.6667, 0.2556], ["H", 0.8333, 0.0, 0.2556], ["H", 0.6667, 0.1667, 0.2556], ["H", 0.8333, 0.5, 0.2556], ["H", 0.0, 0.8333, 0.2556], ["H", 0.0, 0.3333, 0.2556], ["Si", 0.315, 0.5918, 0.6949], ["Si", 0.7784, 0.5645, 0.8942], ["O", 0.0362, 0.8613, 0.7551], ["O", 0.0627, 0.8999, 0.6774], ["Mg", 0.7402, 0.5772, 0.8273], ["Mg", 0.4655, 0.5264, 0.8781], ["O", 0.1294, 0.0155, 0.8631], ["O", 0.4817, 0.9782, 0.9653], ["O", 0.6374, 0.8179, 0.6315], ["O", 0.4961, 0.4925, 0.632], ["Si", 0.0815, 0.3624, 0.8829], ["O", 0.0353, 0.0807, 0.7921], ["O", 0.8255, 0.6408, 0.9641], ["O", 0.4095, 0.3965, 0.7886], ["O", 0.6172, 0.2008, 0.6672], ["O", 0.3518, 0.8449, 0.9163], ["Si", 0.5001, 0.8395, 0.6485], ["O", 0.6059, 0.466, 0.9023], ["O", 0.6712, 0.0144, 0.8673], ["Si", 0.0027, 0.0096, 0.6702], ["O", 0.8827, 0.5223, 0.6775], ["O", 0.8632, 0.9504, 0.8473], ["O", 0.7995, 0.1583, 0.6311], ["O", 0.3418, 0.0196, 0.6746], ["Mg", 0.0441, 0.9557, 0.8239], ["Si", 0.8479, 0.5136, 0.6431], ["O", 0.1776, 0.8699, 0.6287], ["Si", 0.0896, 0.051, 0.7618], ["Si", 0.3387, 0.8407, 0.9498], ["Si", 0.1803, 0.154, 0.8836], ["Si", 0.428, 0.3067, 0.7624], ["O", 0.691, 0.9574, 0.8067], ["O", 0.0546, 0.0916, 0.9089], ["Mg", 0.5132, 0.2575, 0.9188], ["O", 0.1686, 0.4452, 0.9105], ["Mg", 0.4627, 0.7939, 0.8922], ["O", 0.6361, 0.1758, 0.9076], ["Mg", 0.2765, 0.2406, 0.7093], ["O", 0.6931, 0.3589, 0.9636], ["O", 0.5399, 0.5458, 0.8353], ["O", 0.6063, 0.5976, 0.6836], ["O", 0.3739, 0.6498, 0.8626], ["O", 0.4921, 0.6511, 0.9122], ["Si", 0.7452, 0.3805, 0.7773], ["Si", 0.7309, 0.1383, 0.6644], ["O", 0.9016, 0.2619, 0.8861], ["O", 0.279, 0.5133, 0.815], ["O", 0.2118, 0.7188, 0.8297], ["O", 0.1886, 0.3421, 0.9637], ["Mg", 0.4522, 0.8564, 0.723], ["O", 0.6984, 0.3843, 0.6291], ["O", 0.8605, 0.7485, 0.8015], ["O", 0.3268, 0.4584, 0.6799], ["O", 0.0288, 0.6531, 0.7244], ["O", 0.3915, 0.1739, 0.6285], ["Mg", 0.3232, 0.5253, 0.9388], ["Mg", 0.8041, 0.9421, 0.7267], ["O", 0.7566, 0.7492, 0.7446], ["Mg", 0.6454, 0.6536, 0.9342], ["O", 0.1936, 0.8352, 0.9642], ["O", 0.2668, 0.1541, 0.7537], ["O", 0.8437, 0.9234, 0.6845], ["Mg", 0.0659, 0.3153, 0.6691], ["Si", 0.2535, 0.8248, 0.8016], ["Si", 0.1909, 0.8841, 0.6633], ["O", 0.2911, 0.886, 0.7296], ["O", 0.1491, 0.3413, 0.6313], ["Mg", 0.8666, 0.3839, 0.8434], ["O", 0.8695, 0.2231, 0.6839], ["Si", 0.8446, 0.5028, 0.9518], ["O", 0.3639, 0.6953, 0.6295], ["Mg", 0.7446, 0.7561, 0.6592], ["Mg", 0.9033, 0.1847, 0.7872], ["O", 0.8297, 0.2982, 0.7685], ["Si", 0.5613, 0.8558, 0.7841], ["Si", 0.4746, 0.4654, 0.6667], ["O", 0.4876, 0.9676, 0.629], ["O", 0.568, 0.2887, 0.7677], ["Si", 0.24, 0.5926, 0.8411], ["O", 0.9753, 0.018, 0.9632], ["O", 0.3415, 0.1698, 0.9626], ["O", 0.6971, 0.8525, 0.9641], ["O", 0.8622, 0.5139, 0.9176], ["O", 0.5001, 0.5236, 0.9633], ["O", 0.4222, 0.8729, 0.7921], ["O", 0.0832, 0.4719, 0.856], ["Si", 0.7745, 0.0292, 0.8383], ["O", 0.2102, 0.9454, 0.8053], ["O", 0.443, 0.303, 0.6765], ["Si", 0.852, 0.7153, 0.7675], ["O", 0.0014, 0.0811, 0.7374], ["O", 0.39, 0.6371, 0.726], ["O", 0.1592, 0.7287, 0.6734], ["O", 0.8048, 0.5459, 0.7621], ["O", 0.8376, 0.6592, 0.6319], ["O", 0.9801, 0.9958, 0.6339], ["Si", 0.7432, 0.126, 0.8963], ["Si", 0.1431, 0.7855, 0.7453], ["O", 0.3294, 0.2307, 0.9023], ["O", 0.164, 0.2843, 0.867], ["O", 0.333, 0.6897, 0.9647], ["O", 0.4099, 0.7499, 0.6793], ["O", 0.8627, 0.1986, 0.8286], ["O", 0.8223, 0.5405, 0.8623], ["O", 0.985, 0.51, 0.6287], ["O", 0.7761, 0.0148, 0.9175], ["O", 0.9848, 0.5055, 0.966], ["O", 0.7561, 0.4136, 0.8119], ["Mg", 0.5606, 0.6028, 0.7299], ["O", 0.1186, 0.168, 0.681], ["Si", 0.4394, 0.5372, 0.8079], ["Si", 0.4585, 0.1726, 0.66], ["Si", 0.8231, 0.0129, 0.9509], ["O", 0.6222, 0.9667, 0.6723], ["O", 0.442, 0.3921, 0.7324], ["O", 0.6164, 0.9102, 0.7504], ["Si", 0.0425, 0.5986, 0.6931], ["Mg", 0.9273, 0.9197, 0.8853], ["O", 0.5221, 0.685, 0.7874], ["Mg", 0.1884, 0.1816, 0.9412], ["O", 0.825, 0.1512, 0.9659], ["O", 0.1327, 0.5076, 0.6939], ["O", 0.1556, 0.7138, 0.775], ["O", 0.8124, 0.7281, 0.9022]]}, "structure_after_r2scan": {"lattice_angstrom": [[9.228, 5.328, 0.0], [-9.228, 5.328, 0.0], [0.0, 0.0, 46.048]], "sites_fractional": [["Si", 0.0008, 0.4997, 0.5931], ["Si", 0.168, 0.8367, 0.5941], ["Si", 0.9976, 0.0002, 0.5975], ["Si", 0.1626, 0.3333, 0.597], ["Si", 0.3363, 0.6686, 0.5949], ["Si", 0.3418, 0.1654, 0.5948], ["Si", 0.4951, 0.4955, 0.5961], ["Si", 0.661, 0.8301, 0.595], ["Si", 0.496, 0.9932, 0.5939], ["Si", 0.6696, 0.339, 0.5937], ["Si", 0.8342, 0.6665, 0.5942], ["Si", 0.8258, 0.1646, 0.5963], ["C", 0.1681, 0.668, 0.5818], ["C", 0.3337, 0.9983, 0.5801], ["C", 0.1687, 0.1653, 0.5841], ["C", 0.3318, 0.4988, 0.5822], ["C", 0.5009, 0.8321, 0.5796], ["C", 0.5015, 0.3356, 0.5811], ["C", 0.6651, 0.6643, 0.5829], ["C", 0.831, 0.999, 0.583], ["C", 0.6622, 0.1667, 0.582], ["C", 0.8355, 0.503, 0.5798], ["C", 0.9985, 0.8347, 0.5822], ["C", 0.9951, 0.3297, 0.5816], ["Si", 0.1673, 0.667, 0.5405], ["Si", 0.3335, 0.9997, 0.5399], ["Si", 0.1669, 0.1661, 0.5417], ["Si", 0.3331, 0.4995, 0.541], ["Si", 0.5004, 0.8331, 0.5397], ["Si", 0.5, 0.3338, 0.5403], ["Si", 0.666, 0.666, 0.5408], ["Si", 0.833, 1.0, 0.5412], ["Si", 0.6658, 0.1667, 0.5406], ["Si", 0.8337, 0.5006, 0.5396], ["Si", 0.9995, 0.8338, 0.5407], ["Si", 0.9988, 0.3321, 0.5407], ["C", 0.1667, 0.5, 0.5269], ["C", 0.3333, 0.8333, 0.5269], ["C", 0.1667, 1.0, 0.5269], ["C", 0.3333, 0.3333, 0.5269], ["C", 0.5, 0.6667, 0.5269], ["C", 0.5, 0.1667, 0.5269], ["C", 0.6667, 0.5, 0.5269], ["C", 0.8333, 0.8333, 0.5269], ["C", 0.6667, 1.0, 0.5269], ["C", 0.8333, 0.3333, 0.5269], ["C", 0.0, 0.6667, 0.5269], ["C", 0.0, 0.1667, 0.5269], ["Si", 0.1667, 0.5, 0.4858], ["Si", 0.3333, 0.8333, 0.4858], ["Si", 0.1667, 1.0, 0.4858], ["Si", 0.3333, 0.3333, 0.4858], ["Si", 0.5, 0.6667, 0.4858], ["Si", 0.5, 0.1667, 0.4858], ["Si", 0.6667, 0.5, 0.4858], ["Si", 0.8333, 0.8333, 0.4858], ["Si", 0.6667, 1.0, 0.4858], ["Si", 0.8333, 0.3333, 0.4858], ["Si", 0.0, 0.6667, 0.4858], ["Si", 0.0, 0.1667, 0.4858], ["C", 0.1667, 0.6667, 0.4721], ["C", 0.3333, 0.0, 0.4721], ["C", 0.1667, 0.1667, 0.4721], ["C", 0.3333, 0.5, 0.4721], ["C", 0.5, 0.8333, 0.4721], ["C", 0.5, 0.3333, 0.4721], ["C", 0.6667, 0.6667, 0.4721], ["C", 0.8333, 0.0, 0.4721], ["C", 0.6667, 0.1667, 0.4721], ["C", 0.8333, 0.5, 0.4721], ["C", 0.0, 0.8333, 0.4721], ["C", 0.0, 0.3333, 0.4721], ["Si", 0.1667, 0.6667, 0.4311], ["Si", 0.3333, 0.0, 0.4311], ["Si", 0.1667, 0.1667, 0.4311], ["Si", 0.3333, 0.5, 0.4311], ["Si", 0.5, 0.8333, 0.4311], ["Si", 0.5, 0.3333, 0.4311], ["Si", 0.6667, 0.6667, 0.4311], ["Si", 0.8333, 0.0, 0.4311], ["Si", 0.6667, 0.1667, 0.4311], ["Si", 0.8333, 0.5, 0.4311], ["Si", 0.0, 0.8333, 0.4311], ["Si", 0.0, 0.3333, 0.4311], ["C", 1.0, 0.5, 0.4175], ["C", 0.1667, 0.8333, 0.4175], ["C", 0.0, 0.0, 0.4175], ["C", 0.1667, 0.3333, 0.4175], ["C", 0.3333, 0.6667, 0.4175], ["C", 0.3333, 0.1667, 0.4175], ["C", 0.5, 0.5, 0.4175], ["C", 0.6667, 0.8333, 0.4175], ["C", 0.5, 1.0, 0.4175], ["C", 0.6667, 0.3333, 0.4175], ["C", 0.8333, 0.6667, 0.4175], ["C", 0.8333, 0.1667, 0.4175], ["Si", 1.0, 0.5, 0.3764], ["Si", 0.1667, 0.8333, 0.3764], ["Si", 0.0, 0.0, 0.3764], ["Si", 0.1667, 0.3333, 0.3764], ["Si", 0.3333, 0.6667, 0.3764], ["Si", 0.3333, 0.1667, 0.3764], ["Si", 0.5, 0.5, 0.3764], ["Si", 0.6667, 0.8333, 0.3764], ["Si", 0.5, 1.0, 0.3764], ["Si", 0.6667, 0.3333, 0.3764], ["Si", 0.8333, 0.6667, 0.3764], ["Si", 0.8333, 0.1667, 0.3764], ["C", 0.1667, 0.6667, 0.3627], ["C", 0.3333, 0.0, 0.3627], ["C", 0.1667, 0.1667, 0.3627], ["C", 0.3333, 0.5, 0.3627], ["C", 0.5, 0.8333, 0.3627], ["C", 0.5, 0.3333, 0.3627], ["C", 0.6667, 0.6667, 0.3627], ["C", 0.8333, 0.0, 0.3627], ["C", 0.6667, 0.1667, 0.3627], ["C", 0.8333, 0.5, 0.3627], ["C", 0.0, 0.8333, 0.3627], ["C", 0.0, 0.3333, 0.3627], ["H", 0.1667, 0.6667, 0.3395], ["H", 0.3333, 0.0, 0.3395], ["H", 0.1667, 0.1667, 0.3395], ["H", 0.3333, 0.5, 0.3395], ["H", 0.5, 0.8333, 0.3395], ["H", 0.5, 0.3333, 0.3395], ["H", 0.6667, 0.6667, 0.3395], ["H", 0.8333, 0.0, 0.3395], ["H", 0.6667, 0.1667, 0.3395], ["H", 0.8333, 0.5, 0.3395], ["H", 0.0, 0.8333, 0.3395], ["H", 0.0, 0.3333, 0.3395], ["Si", 0.0001, 0.5001, 0.0017], ["Si", 0.1709, 0.8342, 0.9994], ["Si", 0.9985, 0.0036, 1.0], ["Si", 0.1701, 0.3341, 0.9986], ["Si", 0.333, 0.6669, 0.0009], ["Si", 0.3339, 0.1663, 0.9974], ["Si", 0.4989, 0.5015, 0.9984], ["Si", 0.6693, 0.8328, 0.0014], ["Si", 0.4974, 0.9972, 0.0003], ["Si", 0.6665, 0.3342, 0.0003], ["Si", 0.8317, 0.6627, 0.0004], ["Si", 0.8322, 0.1666, 0.0014], ["C", 0.1667, 0.6669, 0.0142], ["C", 0.3336, 0.0009, 0.0137], ["C", 0.1669, 0.1661, 0.0129], ["C", 0.3335, 0.5011, 0.0135], ["C", 0.5019, 0.8326, 0.0138], ["C", 0.4997, 0.3342, 0.0124], ["C", 0.6677, 0.666, 0.0135], ["C", 0.833, 0.0003, 0.015], ["C", 0.6645, 0.1661, 0.0131], ["C", 0.833, 0.4993, 0.015], ["C", 0.0005, 0.834, 0.0112], ["C", 0.0011, 0.333, 0.0131], ["Si", 0.1668, 0.6667, 0.0549], ["Si", 0.3333, 0.0006, 0.0543], ["Si", 0.1669, 0.1665, 0.054], ["Si", 0.3332, 0.5, 0.0544], ["Si", 0.5003, 0.833, 0.0548], ["Si", 0.4995, 0.3333, 0.0538], ["Si", 0.6665, 0.6661, 0.0546], ["Si", 0.8335, 0.0001, 0.0553], ["Si", 0.6656, 0.1664, 0.0545], ["Si", 0.8328, 0.4998, 0.0552], ["Si", 0.0005, 0.8337, 0.054], ["Si", 0.0007, 0.3332, 0.0545], ["C", 0.1667, 0.5, 0.0682], ["C", 0.3333, 0.8333, 0.0682], ["C", 0.1667, 1.0, 0.0682], ["C", 0.3333, 0.3333, 0.0682], ["C", 0.5, 0.6667, 0.0682], ["C", 0.5, 0.1667, 0.0682], ["C", 0.6667, 0.5, 0.0682], ["C", 0.8333, 0.8333, 0.0682], ["C", 0.6667, 1.0, 0.0682], ["C", 0.8333, 0.3333, 0.0682], ["C", 0.0, 0.6667, 0.0682], ["C", 0.0, 0.1667, 0.0682], ["Si", 0.1667, 0.5, 0.1094], ["Si", 0.3333, 0.8333, 0.1094], ["Si", 0.1667, 1.0, 0.1094], ["Si", 0.3333, 0.3333, 0.1094], ["Si", 0.5, 0.6667, 0.1094], ["Si", 0.5, 0.1667, 0.1094], ["Si", 0.6667, 0.5, 0.1094], ["Si", 0.8333, 0.8333, 0.1094], ["Si", 0.6667, 1.0, 0.1094], ["Si", 0.8333, 0.3333, 0.1094], ["Si", 0.0, 0.6667, 0.1094], ["Si", 0.0, 0.1667, 0.1094], ["C", 0.1667, 0.6667, 0.1231], ["C", 0.3333, 0.0, 0.1231], ["C", 0.1667, 0.1667, 0.1231], ["C", 0.3333, 0.5, 0.1231], ["C", 0.5, 0.8333, 0.1231], ["C", 0.5, 0.3333, 0.1231], ["C", 0.6667, 0.6667, 0.1231], ["C", 0.8333, 0.0, 0.1231], ["C", 0.6667, 0.1667, 0.1231], ["C", 0.8333, 0.5, 0.1231], ["C", 0.0, 0.8333, 0.1231], ["C", 0.0, 0.3333, 0.1231], ["Si", 0.1667, 0.6667, 0.164], ["Si", 0.3333, 0.0, 0.164], ["Si", 0.1667, 0.1667, 0.164], ["Si", 0.3333, 0.5, 0.164], ["Si", 0.5, 0.8333, 0.164], ["Si", 0.5, 0.3333, 0.164], ["Si", 0.6667, 0.6667, 0.164], ["Si", 0.8333, 0.0, 0.164], ["Si", 0.6667, 0.1667, 0.164], ["Si", 0.8333, 0.5, 0.164], ["Si", 0.0, 0.8333, 0.164], ["Si", 0.0, 0.3333, 0.164], ["C", 1.0, 0.5, 0.1776], ["C", 0.1667, 0.8333, 0.1776], ["C", 0.0, 0.0, 0.1776], ["C", 0.1667, 0.3333, 0.1776], ["C", 0.3333, 0.6667, 0.1776], ["C", 0.3333, 0.1667, 0.1776], ["C", 0.5, 0.5, 0.1776], ["C", 0.6667, 0.8333, 0.1776], ["C", 0.5, 1.0, 0.1776], ["C", 0.6667, 0.3333, 0.1776], ["C", 0.8333, 0.6667, 0.1776], ["C", 0.8333, 0.1667, 0.1776], ["Si", 1.0, 0.5, 0.2187], ["Si", 0.1667, 0.8333, 0.2187], ["Si", 0.0, 0.0, 0.2187], ["Si", 0.1667, 0.3333, 0.2187], ["Si", 0.3333, 0.6667, 0.2187], ["Si", 0.3333, 0.1667, 0.2187], ["Si", 0.5, 0.5, 0.2187], ["Si", 0.6667, 0.8333, 0.2187], ["Si", 0.5, 1.0, 0.2187], ["Si", 0.6667, 0.3333, 0.2187], ["Si", 0.8333, 0.6667, 0.2187], ["Si", 0.8333, 0.1667, 0.2187], ["C", 0.1667, 0.6667, 0.2324], ["C", 0.3333, 0.0, 0.2324], ["C", 0.1667, 0.1667, 0.2324], ["C", 0.3333, 0.5, 0.2324], ["C", 0.5, 0.8333, 0.2324], ["C", 0.5, 0.3333, 0.2324], ["C", 0.6667, 0.6667, 0.2324], ["C", 0.8333, 0.0, 0.2324], ["C", 0.6667, 0.1667, 0.2324], ["C", 0.8333, 0.5, 0.2324], ["C", 0.0, 0.8333, 0.2324], ["C", 0.0, 0.3333, 0.2324], ["H", 0.1667, 0.6667, 0.2556], ["H", 0.3333, 0.0, 0.2556], ["H", 0.1667, 0.1667, 0.2556], ["H", 0.3333, 0.5, 0.2556], ["H", 0.5, 0.8333, 0.2556], ["H", 0.5, 0.3333, 0.2556], ["H", 0.6667, 0.6667, 0.2556], ["H", 0.8333, 0.0, 0.2556], ["H", 0.6667, 0.1667, 0.2556], ["H", 0.8333, 0.5, 0.2556], ["H", 0.0, 0.8333, 0.2556], ["H", 0.0, 0.3333, 0.2556], ["Si", 0.3146, 0.5809, 0.6942], ["Si", 0.7692, 0.5407, 0.8939], ["O", 0.0344, 0.8287, 0.7561], ["O", 0.0623, 0.8934, 0.6773], ["Mg", 0.7352, 0.5484, 0.8277], ["Mg", 0.4678, 0.5156, 0.8794], ["O", 0.115, 0.9666, 0.8627], ["O", 0.4792, 0.9718, 0.965], ["O", 0.6341, 0.8115, 0.6314], ["O", 0.4961, 0.4869, 0.6321], ["Si", 0.0887, 0.3239, 0.881], ["O", 0.0136, 0.0381, 0.7902], ["O", 0.8217, 0.6343, 0.9641], ["O", 0.4208, 0.3797, 0.7897], ["O", 0.6153, 0.1937, 0.6674], ["O", 0.35, 0.8329, 0.916], ["Si", 0.4981, 0.8342, 0.6483], ["O", 0.5958, 0.4392, 0.8998], ["O", 0.6691, 0.9904, 0.8685], ["Si", 0.9981, 0.9987, 0.6691], ["O", 0.8801, 0.5136, 0.6772], ["O", 0.8533, 0.9189, 0.8475], ["O", 0.7994, 0.1536, 0.6313], ["O", 0.3405, 0.0087, 0.6747], ["Mg", 0.0271, 0.9153, 0.8234], ["Si", 0.846, 0.507, 0.6428], ["O", 0.1745, 0.8617, 0.6287], ["Si", 0.0959, 0.0168, 0.7631], ["Si", 0.3368, 0.8332, 0.9497], ["Si", 0.1738, 0.112, 0.8816], ["Si", 0.4269, 0.2818, 0.7635], ["O", 0.6892, 0.9397, 0.8071], ["O", 0.0525, 0.0625, 0.9078], ["Mg", 0.5105, 0.2334, 0.9146], ["O", 0.1976, 0.3977, 0.9073], ["Mg", 0.4658, 0.786, 0.8921], ["O", 0.6434, 0.1628, 0.9065], ["Mg", 0.237, 0.2028, 0.7136], ["O", 0.6916, 0.3521, 0.9644], ["O", 0.5414, 0.5285, 0.8366], ["O", 0.6017, 0.5813, 0.6842], ["O", 0.3774, 0.6376, 0.8628], ["O", 0.4969, 0.6454, 0.9128], ["Si", 0.7439, 0.3535, 0.7776], ["Si", 0.7293, 0.1323, 0.6646], ["O", 0.9104, 0.2399, 0.8873], ["O", 0.2826, 0.492, 0.8157], ["O", 0.2038, 0.6896, 0.8298], ["O", 0.1859, 0.3394, 0.9638], ["Mg", 0.4599, 0.8444, 0.7225], ["O", 0.6973, 0.3769, 0.6291], ["O", 0.8558, 0.718, 0.8016], ["O", 0.3239, 0.4486, 0.6788], ["O", 0.0261, 0.6291, 0.7245], ["O", 0.3896, 0.1659, 0.6286], ["Mg", 0.3288, 0.5174, 0.9391], ["Mg", 0.8184, 0.9183, 0.7269], ["O", 0.7566, 0.7221, 0.7445], ["Mg", 0.6508, 0.6558, 0.936], ["O", 0.1931, 0.8295, 0.9641], ["O", 0.2728, 0.123, 0.7597], ["O", 0.8402, 0.9088, 0.6841], ["Mg", 0.0622, 0.3071, 0.6678], ["Si", 0.2485, 0.7953, 0.8016], ["Si", 0.189, 0.8754, 0.6632], ["O", 0.291, 0.862, 0.7304], ["O", 0.1489, 0.3386, 0.6308], ["Mg", 0.8708, 0.3657, 0.8443], ["O", 0.868, 0.2172, 0.6841], ["Si", 0.8403, 0.4949, 0.9523], ["O", 0.3606, 0.6926, 0.6295], ["Mg", 0.734, 0.7408, 0.659], ["Mg", 0.8852, 0.1485, 0.7892], ["O", 0.8243, 0.2668, 0.7691], ["Si", 0.5601, 0.8338, 0.7844], ["Si", 0.4693, 0.4508, 0.6666], ["O", 0.4872, 0.964, 0.629], ["O", 0.569, 0.2662, 0.7674], ["Si", 0.2423, 0.571, 0.8416], ["O", 0.9767, 0.0161, 0.9636], ["O", 0.3314, 0.1649, 0.9626], ["O", 0.698, 0.8466, 0.9649], ["O", 0.8534, 0.4959, 0.9181], ["O", 0.5004, 0.5211, 0.9638], ["O", 0.4194, 0.8473, 0.793], ["O", 0.09, 0.4443, 0.8569], ["Si", 0.7698, 0.0035, 0.8393], ["O", 0.1989, 0.912, 0.8047], ["O", 0.4391, 0.2913, 0.6764], ["Si", 0.85, 0.6859, 0.7675], ["O", 0.035, 0.0554, 0.7342], ["O", 0.3887, 0.6208, 0.7255], ["O", 0.1572, 0.7207, 0.6739], ["O", 0.805, 0.518, 0.7622], ["O", 0.8354, 0.6526, 0.6319], ["O", 0.9763, 0.9864, 0.6332], ["Si", 0.7483, 0.1084, 0.8965], ["Si", 0.1432, 0.7564, 0.7456], ["O", 0.3252, 0.1912, 0.8988], ["O", 0.1481, 0.232, 0.8628], ["O", 0.3312, 0.6828, 0.9646], ["O", 0.412, 0.7409, 0.6793], ["O", 0.8598, 0.174, 0.8305], ["O", 0.8229, 0.5195, 0.8627], ["O", 0.9841, 0.5055, 0.6286], ["O", 0.7772, 0.9995, 0.9183], ["O", 0.9832, 0.5026, 0.9662], ["O", 0.7566, 0.3878, 0.8122], ["Mg", 0.5526, 0.5746, 0.7295], ["O", 0.1105, 0.1588, 0.6796], ["Si", 0.4436, 0.5183, 0.8087], ["Si", 0.4556, 0.1632, 0.6602], ["Si", 0.8239, 0.0064, 0.9518], ["O", 0.6205, 0.9603, 0.6723], ["O", 0.4215, 0.3594, 0.7335], ["O", 0.62, 0.8899, 0.7511], ["Si", 0.0404, 0.5853, 0.6923], ["Mg", 0.9218, 0.8888, 0.8852], ["O", 0.5252, 0.6652, 0.7881], ["Mg", 0.187, 0.1825, 0.9387], ["O", 0.8219, 0.144, 0.9659], ["O", 0.1323, 0.4971, 0.6926], ["O", 0.1555, 0.6823, 0.7749], ["O", 0.8003, 0.7026, 0.9023]]}, "definitions": "The barrier for holes is the channel's valence edge less the insulator's, and that for electrons is the insulator's conduction edge less the channel's. By our own rule, the glass's valence edge passes over one filled level for every 20 anions, which in oxides usually puts it 0.2 to 0.7 eV under the highest, and with nitrogen can put it further. Its conduction edge passes over up to as many empty levels that are spread over fewer than ten atoms.", "run_times": ["r²SCAN and HSE06 on the channel's crystal (8 atoms): 8 s on 16 vCPUs (Intel Xeon).", "melt, quench and vibrations of the glass with PET-MAD, 6 runs (117 atoms): 1,470 to 2,475 s each on 4 vCPUs (AMD EPYC, Intel Xeon).", "r²SCAN relaxation of the glass in the DFT code, 6 runs (117 atoms): 83 to 596 s each on 16 vCPUs (AMD EPYC, Intel Xeon).", "levels of the glass in the DFT code, once with HSE06 and twice with dielectric-dependent PBE0, 6 runs (117 atoms): 192 to 571 s each on 16 vCPUs (AMD EPYC, Intel Xeon).", "melt and quench of the insulator on the channel with PET-MAD, 10 runs (292 atoms): 843 to 2,127 s each on 16 vCPUs (AMD EPYC, Intel Xeon).", "r²SCAN relaxation of the stack in the DFT code, 10 runs (388 atoms): 171 to 499 s each on 16 vCPUs (Intel Xeon)."]}